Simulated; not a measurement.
{"formula": "Ag4TiSe4", "space_group": "I-42m", "property": "Pockels effect", "method": {"name": "r²SCAN perturbation theory for χ⁽²⁾, the Raman tensors and the Born charges, and r²SCAN+rVV10 finite displacements for the vibrations at Γ, in a clamped cell at 0 K and at low optical frequency", "program": "Our DFT code, with our own scripts for combining those by Veithen, Gonze and Ghosez's formula", "known_error": "In our tests of χ⁽²⁾, from which the electrons' part follows, on CdTe, ZnGeP₂, GaAs and ZnO, whose gaps in r²SCAN are under 1.5 eV, the largest entries were 1.2, 1.2, 1.35 and 3.2 times those measured with infrared light (ZnO's by Zu et al., arXiv:2304.14532), and a smaller entry was far rougher."}, "notes": ["The electrons' response keeps r²SCAN's own gap, which is about 1.3 eV on its k-mesh, though a mesh can miss the band edges. The electrons' part of r doesn't rest on the vibrations, and is given for its own best directions.", "The remaining notes are on the crystal's structure and ground state.", "r²SCAN+rVV10 puts Cu's and Ag's filled d levels too high, so such a compound's gap is typically 0.6 to 1.1 eV too narrow, and can close."], "values": {"largest_r_pm_per_V": null, "largest_n3r_pm_per_V": null, "largest_n3r_over_the_permittivity_along_the_field_pm_per_V": null, "largest_electrons_part_pm_per_V": 4.8, "refractive_indices_for_light_polarised": {"across c": 2.82, "along c": 2.764}}, "structure": {"cell": {"a": 6.206, "c": 11.346}, "sites": [["Ag", "4c", 0, 0.5, 0], ["Ag", "4e", 0, 0, 0.2792], ["Ti", "2a", 0, 0, 0], ["Se", "8i", 0.226, 0.226, 0.1256]], "relaxed_in": "r²SCAN+rVV10", "starting_structure": "a calculated one, made by putting other elements into a structure from the Materials Project or the Crystallography Open Database and relaxing it with the learned potential PET-OMat"}, "ground_state": {"method": "r²SCAN+rVV10", "program": "our DFT code", "energy_above_hull_meV_per_atom": 61, "magnetic_order": "none"}, "repeats": [{"of": "the Pockels tensor", "report": ["Where the record gives no value, any figure that this repeat has for it isn't a value either.", "Pockels effect: not repeated. The semilocal gap is under 1.8 eV, which is too narrow for the k-points that we allow in ABINIT."]}], "notes_on_the_results": {"notes": ["No r is given. A polar vibration, at 17i cm⁻¹, is too near zero to tell whether the crystal would distort, since for such a vibration a real frequency under 20 cm⁻¹ can't be told from an imaginary one. That vibration's kinetic energy is 72% Ag and 28% Se."]}, "run_times": {"this_property": ["Our DFT code, r²SCAN DFPT Raman tensors and χ⁽²⁾ with their ground state (9 atoms, 4×4×4 k-mesh, 6×6×6 k-mesh for the density and further k-points of its own for the field's response): 2.2 min on 16 vCPUs (AMD EPYC).", "Our DFT code, r²SCAN+rVV10 finite-difference Γ-point phonons with their ground state (9 atoms, 75 k-points): 76 s on 16 vCPUs (Intel Xeon).", "Our DFT code, r²SCAN DFPT permittivity and Born charges with their ground state (9 atoms, 75 k-points, further k-points of its own for the field's response): 17 s on 16 vCPUs (AMD EPYC).", "Together these used 61 vCPU-minutes."]}}